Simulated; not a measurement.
{"formula": "BaSr3Ir", "space_group": "P2_1", "property": "electric field gradients and quadrupole couplings", "method": {"name": "r²SCAN+rVV10", "program": "dft", "known_error": "These runs use's own PAW data, which differ from the ground state's."}, "notes": ["The gradients are for atoms at rest. Vzz is the tensor's principal value of largest size. A coupling is the size of eQVzz/h, for the isotope's tabulated quadrupole moment Q (Stone, IAEA, INDC(NDS)-0833, 2021). A site's number counts its element's sites in the structure's order.", "Spin–orbit coupling is left out, which can move the gradients at and beside Ir. In our tests it moved some heavy elements' by next to nothing, and Bi's in Bi₂Se₃ by over half."], "caution": "Some of these results are doubtful; see the notes after them.", "values": {"sites": {"Ba": {"Vzz_1e21_V_per_m2": 2.34, "asymmetry": 0.63, "isotope": "137Ba", "quadrupole_coupling_size_MHz": 13.4, "highest_NQR_line_MHz": 7.11}, "Sr1": {"Vzz_1e21_V_per_m2": -7.08, "asymmetry": 0.04, "isotope": "87Sr", "quadrupole_coupling_size_MHz": 52.2, "highest_NQR_line_MHz": 8.7}, "Sr2": {"Vzz_1e21_V_per_m2": -4.19, "asymmetry": 0.28, "isotope": "87Sr", "quadrupole_coupling_size_MHz": 30.9, "highest_NQR_line_MHz": 5.12}, "Sr3": {"Vzz_1e21_V_per_m2": -7.73, "asymmetry": 0.17, "isotope": "87Sr", "quadrupole_coupling_size_MHz": 57.0, "highest_NQR_line_MHz": 9.48}, "Ir": {"Vzz_1e21_V_per_m2": 8.67, "asymmetry": 0.67, "Vzz_axis": "along its bonds to Ba and Sr", "isotope": "191Ir", "quadrupole_coupling_size_MHz": 171, "highest_NQR_line_MHz": 91.8}}}, "structure": {"cell": {"a": 7.368, "b": 7.115, "c": 8.672, "beta": 89.86}, "sites": [["Ba", "2a", 0.0835, 0, 0.3619], ["Sr", "2a", 0.0694, 0.0185, 0.8865], ["Sr", "2a", 0.4243, 0.5517, 0.3593], ["Sr", "2a", 0.43, 0.5371, 0.8878], ["Ir", "2a", 0.2448, 0.7829, 0.1293]], "relaxed_in": "r²SCAN+rVV10", "starting_structure": "a calculated one from the Open Quantum Materials Database"}, "ground_state": {"method": "r²SCAN+rVV10", "program": "dft", "energy_above_hull_meV_per_atom": 16, "magnetic_order": null}, "notes_on_the_results": {"notes": ["By Löwdin's projections in the DFT code, Ir's d orbitals hold 8.34 electrons, and dxy + dx²−y² − (dxz + dyz)/2 − dz² is +0.06, with z along the axis of Vzz. These counts move charge from anions to cations, so they compare only between sites with like neighbours, and to about 0.03 electron. A positive imbalance makes Vzz more positive, but uneven p orbitals, which aren't counted, often outweigh it.", "The gradient at Ir is less sure than the known error says.", "At Ba, Sr1, Sr2 and Sr3, a coarser mesh of k-points may change the gradient by up to a quarter, or by 0.04 × 10²¹ V/m² where it is small."]}, "run_times": {"this_property": ["r²SCAN+rVV10 single point with electric field gradients (10 atoms, 880 k-points): 2.0 min on 16 vCPUs (Intel Xeon).", "r²SCAN+rVV10 single point with electric field gradients on a coarser k-mesh as a check (10 atoms, 420 k-points): 4.6 min on 4 vCPUs (Intel Xeon).", "r²SCAN+rVV10 single point (10 atoms, 200 k-points): 24 s on 16 vCPUs (AMD EPYC).", "Together these used 57 vCPU-minutes."]}}